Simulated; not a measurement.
{"property": "how strain changes a point defect's energies", "host": "zinc-blende ZnSe", "formula": "ZnSe", "defect": "Sc on a site of Zn", "symbol": "Sc_Zn", "method": "Plane-wave PAW DFT, in a supercell of 256 sites with one k-point away from Γ, Gaussian smearing of 0.01 eV and no symmetry, at 0 K and without vibrations, dispersion or spin–orbit coupling. Each charge starts from its own lowest site, structure and spin, which a search of many sites, rebonded shapes and random moves had found in r²SCAN and HSE06, without strain. HSE06 relaxed the atoms to 0.005 eV/Å without strain, and to 0.01 at each strain of the series. DD-r²SCAN and r²SCAN each moved the atoms again, without strain. Each method has its own lattice and elastic constants, and its cutoff's middle is 390 eV in HSE06, 450 eV in DD-r²SCAN and 450 eV in r²SCAN. DD-r²SCAN is a dielectric-dependent global hybrid on r²SCAN, whose 15.6% of exact exchange is the inverse of r²SCAN's optical permittivity. G₀W₀ gives only the slope of the host's gap, on r²SCAN's orbitals and lattice and among 6×6×6 k-points. Each relaxed cell was searched for lower electronic states. A strained one starts from the unstrained structure and magnetic order, so another form may come lower under strain. Dipoles come from the stress less the perfect supercell's, averaged over the defect's own symmetry. Charged formation energies have Kumagai and Oba's correction, with r²SCAN's static permittivity and its slope in the strain. Their dipoles take the band edge's own slope, in place of the program's estimated offset.", "known_error": "Against measurements, and as a share of their mean size, HSE06 missed the volumes of 12 dopants in Si, Ge, GaAs and diamond by 20% on average, the pressure shifts of 16 levels in Si, Ge, GaAs and InP by 19%, and the traceless dipoles of 6 defects in Si and diamond by 26%, with every clear sign right. Most of those levels' shifts are largely the band's own. No other host was checked, and so no oxide or nitride.", "definitions": "Strain and stress are positive in tension. The conventional cell's a lies along x and its b in the plane of x and y, and tensors are listed as xx, yy, zz, yz, xz and xy. The elastic dipole is minus the formation energy's slope in the strain, with the atoms' chemical potentials fixed. The relaxation volume is that energy's slope in the pressure, where 1 Å³ is 6.24 meV/GPa. It's the crystal's change of volume at a fixed number of sites. An atom's listed neighbours are only its nearest, and may leave out bonds that are over about a tenth longer. A charged defect's values depend on where its electrons go, and have the Fermi level tied to the valence band's top unless they name the conduction band. Where a strain splits either edge, dipoles and slopes take its mean, while the series takes the highest valence state and the lowest conduction one. Under biaxial strain the crystal is a film on the named plane with a free face, and under uniaxial stress a bar along the named direction with free sides, both by linear elasticity.", "notes": [], "host_crystal": {"space_group": "F-43m", "a_b_c_Å": {"HSE06": [5.701, 5.701, 5.701], "DD-r²SCAN": [5.664, 5.664, 5.664], "r²SCAN": [5.667, 5.667, 5.667]}, "volume_per_atom_Å3": {"HSE06": 23.16, "DD-r²SCAN": 22.71, "r²SCAN": 22.74}, "bulk_modulus_GPa": {"HSE06": 62, "DD-r²SCAN": 67, "r²SCAN": 65}, "elastic_constants_in_HSE06_GPa": {"C11": 87, "C12": 50, "C44": 40}, "band_gap_eV": {"HSE06": 2.34, "DD-r²SCAN": 2.82, "r²SCAN": 1.88}, "gap_under_pressure_meV_per_GPa": {"HSE06": 72.1, "DD-r²SCAN": 69.9, "r²SCAN": 65.6, "G₀W₀": 77.5}, "dipole_to_add_per_unit_charge_for_the_conduction_band_in_HSE06_eV": [4.5, 4.5, 4.5, 0.0, 0.0, 0.0]}, "states": [{"charge": 1, "net_spin_μB": 0, "structure_in_HSE06": {"point_group_within_0.04_Å": "-43m", "in_words": "One Sc has 4 Se at 2.57 Å, and lies on a site of Zn, which in the perfect crystal has 4 neighbours at a mean 2.47 Å.", "nearest_atoms_Å": ["Sc 0.00 0.00 0.00", "Se 1.48 1.48 1.48", "Se 1.48 -1.48 -1.48", "Se -1.48 1.48 -1.48", "Se -1.48 -1.48 1.48"]}, "Bader_charges_and_volumes_in_HSE06": "Sc +1.84 e and 12.3 Å³; the perfect host's Se -0.86 e and 31.6 Å³; the perfect host's Zn +0.86 e and 14.7 Å³", "elastic_dipole_eV": {"HSE06": [5.5, 5.5, 5.5, 0.0, 0.0, 0.0], "DD-r²SCAN": [6.1, 6.1, 6.1, 0.0, 0.0, 0.0], "r²SCAN": [6.0, 6.0, 6.0, 0.0, 0.0, 0.0]}, "relaxation_volume_Å3": {"HSE06": 14.2, "DD-r²SCAN": 14.6, "r²SCAN": 14.8}, "relaxation_volume_with_the_Fermi_level_at_the_conduction_band_Å3": {"HSE06": 25.7, "DD-r²SCAN": 25.8, "r²SCAN": 25.3}, "slopes_of_the_formation_energy": {"meV_per_%_of_biaxial_strain": {"(0 0 1)": {"HSE06": -47, "DD-r²SCAN": -50, "r²SCAN": -50}}, "meV_per_%_of_strain_under_uniaxial_stress": {"[1 1 0]": {"HSE06": -23, "DD-r²SCAN": -25, "r²SCAN": -25}}}}], "agreement_of_the_methods": "Each of the defect's volumes and slopes has 3 methods. Of the 4 that aren't close to zero, they agree on every sign, and their range is a median 5% of the largest size.", "series_in_HSE06": {"hydrostatic_pressure": {"volume_change_%": [-1.5, 0.0, 1.5], "pressure_GPa": [0.97, 0.0, -0.9], "band_gap_eV": [2.405, 2.338, 2.271], "charge_+1": {"change_in_formation_energy_meV": [84, 0, -81], "the_same_at_the_conduction_band_meV": [151, 0, -147], "mean_distance_from_Sc_to_its_4_nearest_Se_Å": [2.558, 2.567, 2.576]}}, "biaxial_strain_on_(0 0 1)": {"strain_%": [-2.0, -1.0, 0.0, 1.0, 2.0], "stress_GPa": [-1.68, -0.82, 0.0, 0.77, 1.49], "volume_change_per_unit_strain": 0.85, "band_gap_eV": [2.349, 2.346, 2.338, 2.247, 2.16], "rise_of_the_valence_top_beyond_its_mean_slope_meV": [60, 28, 0, 51, 98], "what_spin–orbit_coupling_would_add_to_that_rise_meV": [1, 0, 0, -23, -39], "charge_+1": {"change_in_formation_energy_meV": [146, 73, 0, 3, -2], "the_same_at_the_conduction_band_meV": [157, 82, 0, -88, -179], "mean_distance_from_Sc_to_its_4_nearest_Se_Å": [2.557, 2.562, 2.567, 2.572, 2.578]}}, "uniaxial_stress_along_[1 1 0]": {"strain_%": [-1.0, 0.0, 1.0], "stress_GPa": [-0.81, 0.0, 0.78], "volume_change_per_unit_strain": 0.43, "band_gap_eV": [2.31, 2.338, 2.292], "rise_of_the_valence_top_beyond_its_mean_slope_meV": [45, 0, 26], "what_spin–orbit_coupling_would_add_to_that_rise_meV": [-20, 0, -5], "charge_+1": {"change_in_formation_energy_meV": [67, 0, 1], "the_same_at_the_conduction_band_meV": [39, 0, -45], "mean_distance_from_Sc_to_its_4_nearest_Se_Å": [2.565, 2.567, 2.57]}}}, "run_times": ["HSE06 relaxation and search for lower states of the perfect supercell, in the DFT code (256 atoms): 89 s on one H100.", "HSE06 relaxation and search for lower states, in the DFT code (256 atoms): 95 s on one H100.", "HSE06 relaxations and searches for lower states under strain of the perfect supercell, in the DFT code, 3 runs (256 atoms): 170 to 328 s each on one H100.", "HSE06 relaxations and searches for lower states under strain, in the DFT code (256 atoms): 660 s on one H100.", "DD-r²SCAN relaxation and search for lower states of the perfect supercell, in the DFT code (256 atoms): 132 s on one H100.", "DD-r²SCAN relaxation and search for lower states, in the DFT code (256 atoms): 131 s on one H100.", "r²SCAN relaxation and search for lower states of the perfect supercell, in the DFT code (256 atoms): 343 s on 32 vCPUs (Intel Xeon).", "r²SCAN relaxation and search for lower states, in the DFT code (256 atoms): 661 s on 32 vCPUs (AMD EPYC 9755)."]}